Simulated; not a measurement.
{"formula": "Hf", "space_group": "P6_3/mmc", "property": "the elastic constants, and the bulk, shear and Young's moduli, in a hybrid", "method": {"name": "small strains in a hybrid, starting from the crystal as relaxed in HSEsol", "program": "dft", "run_in": "HSEsol", "as_run": ["The DFT code strained the relaxed crystal in HSEsol. Its stresses are corrected for a coarse k-mesh by runs of r²SCAN. r²SCAN has next to no gap there, so that correction is rough."], "in_general": "The crystal is strained slightly along each independent direction, in the hybrid that relaxed it and its own magnetic order. Each cell's atoms are relaxed on a coarse k-mesh, and r²SCAN's change of stress on a fine one corrects for that, except in a magnetic or correlated insulator, or where a strain nearly closes r²SCAN's gap. The moduli are Hill's means at 0 K. The DFT code relaxes the crystal and each strained cell's atoms, and gives the stresses. Our own scripts combine them and fit the constants."}, "caution": "Some of these results are doubtful; see the notes after them.", "structure": {"cell": {"a": 3.189, "c": 5.024}, "sites": [["Hf", "2c", "1/3", "2/3", 0.25]], "relaxed_in": "HSEsol", "starting_structure": "a measured one from the Crystallography Open Database"}, "values": {"bulk_modulus_in_GPa": 115, "shear_modulus_in_GPa": 73, "Young's_modulus_in_GPa": 180}, "notes_on_the_results": {"notes": ["The DFT code strained the relaxed crystal in HSEsol. Its stresses are corrected for a coarse k-mesh by runs of r²SCAN. r²SCAN has next to no gap there, so that correction is rough.", "Elastic constants in GPa (atoms relaxed under strains of about 2%, x along a and y in the plane of a and b): C₁₁ = 210, C₁₂ = 69.8, C₁₃ = 65.5, C₃₃ = 216, C₄₄ = 74.0.", "A polycrystal, by Hill's mean: bulk modulus 115 GPa, shear modulus 72.7 GPa, Young's modulus 180 GPa, Poisson's ratio 0.24.", "With 1,764 k-points on the coarse mesh in place of 1,152, the bulk and shear moduli are 115 and 72.6 GPa, and single strains' stiffnesses move by up to 1%.", "Held at the hybrid's lattice and not its own, and with its atoms relaxed, r²SCAN gives a bulk modulus of 115 GPa and a shear modulus of 62.7 GPa."], "on_the_method": {"caveats": ["With 1,764 k-points on the coarse mesh in place of 1,152, the bulk and shear moduli are 115 and 72.6 GPa, and single strains' stiffnesses move by up to 1%."]}}, "run_times": {"this_calculation": ["r²SCAN relaxation in a fixed cell for the elastic constants, 5 runs (2 atoms, 10,816 k-points): from 10 s (1 step) to 2.0 min (3 steps) on 16 vCPUs, summing to 4.4 min.", "HSEsol relaxation in a fixed cell for the elastic constants, 4 runs (2 atoms, 1,152 k-points): from 57 s (1 step) to 4.3 min (2 steps) on 16 vCPUs, summing to 10 min.", "r²SCAN single point for the elastic constants, 10 runs (2 atoms): from 2 s (1,152 k-points) to 9 s (10,816 k-points) on 4 vCPUs (AMD EPYC), summing to 55 s.", "r²SCAN single point for the elastic constants, 2 runs (2 atoms, 10,816 k-points): 14 to 23 s each on 16 vCPUs.", "HSEsol single point for the elastic constants, 4 runs (2 atoms, 1,764 k-points): 74 s to 5.2 min each on 16 vCPUs, summing to 11 min.", "Together these used 6.9 vCPU-hours."]}}